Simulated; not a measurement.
{"series": "CCHCHCCHCC*, on the clean faces of conductors", "what_changes": "the face", "about": "These values are gathered from the members' own records, and the series may have further members that aren't given here. A pair of members is compared in the methods that have both. The methods disagree on it if two put it in opposite orders, each by more than any stated margin, and it's otherwise too close to tell if one is within that margin. Signs are counted likewise. A percentage is null where the mean size is within the margin. Agreement between methods doesn't show that they're right.", "quantities": [{"quantity": "the energy of 7 CH4(g) → CCHCHCCHCC* + 12.5 H2(g), in eV", "methods_and_checks": ["Plane-wave PAW DFT. rev-vdW-DF2 made the structures and vibrations, from starts that learned potentials proposed, and r²SCAN+rVV10, optB88-vdW and RPBE are single points on those structures. optB88-vdW is close kin to rev-vdW-DF2, so their agreement shows little, and RPBE has no dispersion, so it binds large fragments too weakly. A star marks what is adsorbed. Each fragment is alone in its cell on a clean face, where a film that grows is crowded and rough. Energies are electronic, with no zero-point energy unless they say so. Against 9 binding energies of H, O and small molecules on Ru, Rh and Ir, derived from measurements, the mean absolute error was 0.33 eV (29% of the mean size) in rev-vdW-DF2, 0.49 (43%) in r²SCAN+rVV10, 0.33 (29%) in optB88-vdW and 0.29 (25%) in RPBE. In rev-vdW-DF2, all of them were too strong. RPBE's error is mostly that of NH₃ and two alkanes, which it binds too weakly or not at all. In rev-vdW-DF2, 7 differences between them of over 0.2 eV (0.61 on average) were 25% off, and 100% had the right sign. So rev-vdW-DF2 missed our pass mark (0.2 eV and 25%, with differences under 50% off and 85% right in sign). Trends between faces are barely tested. No measured case had a halogen, a precursor or a large ligand, or was on Mo or a compound."], "members": [{"member": "Mo(110)", "rev-vdW-DF2": 5.74, "r²SCAN+rVV10": 6.48, "optB88-vdW": 5.88, "RPBE": 8.03}, {"member": "Rh(211)", "rev-vdW-DF2": 7.07, "r²SCAN+rVV10": 7.74, "optB88-vdW": 7.39, "RPBE": 9.82}, {"member": "Ru(10-15)", "rev-vdW-DF2": 6.11, "r²SCAN+rVV10": 6.88, "optB88-vdW": 6.41, "RPBE": 8.79}], "agreement": {"margin": 0.05, "all methods but RPBE": {"on_each_member's_sign": {"agree": 3, "disagree": 0}, "on_each_pair's_order": {"agree": 3, "disagree": 0}}, "all methods": {"on_each_member's_sign": {"agree": 3, "disagree": 0}, "on_each_pair's_order": {"agree": 3, "disagree": 0}}, "r²SCAN+rVV10 against rev-vdW-DF2": {"on_each_member's_sign": {"agree": 3, "disagree": 0}, "on_each_pair's_order": {"agree": 3, "disagree": 0}, "mean_difference": 0.727, "mean_absolute_difference_as_percent_of_the_mean_size": 11.5, "mean_absolute_difference_in_changes_between_members_as_percent_of_their_mean_size": 7.5}, "optB88-vdW against rev-vdW-DF2": {"on_each_member's_sign": {"agree": 3, "disagree": 0}, "on_each_pair's_order": {"agree": 3, "disagree": 0}, "mean_difference": 0.253, "mean_absolute_difference_as_percent_of_the_mean_size": 4.0, "mean_absolute_difference_in_changes_between_members_as_percent_of_their_mean_size": 13.5}, "RPBE against rev-vdW-DF2": {"on_each_member's_sign": {"agree": 3, "disagree": 0}, "on_each_pair's_order": {"agree": 3, "disagree": 0}, "mean_difference": 2.57, "mean_absolute_difference_as_percent_of_the_mean_size": 40.8, "mean_absolute_difference_in_changes_between_members_as_percent_of_their_mean_size": 34.6}}}]}